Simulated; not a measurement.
{"formula": "Mn3Ge", "space_group": "P6_3/mmc", "property": "a calculation that gave no result", "of": {"calculation": "magnetocrystalline anisotropy", "settings": {"functional": "r2SCAN", "self-consistent": false}}, "method": {"name": "magnetocrystalline anisotropy, for the crystal as relaxed in r²SCAN", "program": "dft"}, "notes": ["The remaining notes are on the crystal's structure and ground state.", "A real form can lie above another if it is made at high pressure or temperature. DFT can also misrank two forms, as r²SCAN puts rutile above anatase, and hcp Co above bcc.", "r²SCAN can give a metal moments that are too large, or that the real one lacks, and can choose the wrong order.", "r²SCAN's large moments on Mn made several metals' volumes over 5% too large in our tests."], "caution": "The crystal's structure or ground state is in some doubt; see the notes after the results.", "structure": {"cell": {"a": 5.35, "c": 4.41}, "sites": [["Mn", "6h", 0.8339, 0.6678, 0.25], ["Ge", "2c", "1/3", "2/3", 0.25]], "relaxed_in": "r²SCAN", "starting_structure": "a calculated one from the Materials Project"}, "ground_state": {"method": "r²SCAN", "program": "dft", "energy_above_hull_meV_per_atom": 31, "magnetic_order": "ferrimagnetic"}, "notes_on_the_results": {"notes": ["The anisotropy is not settled, since the spins' response to spin–orbit coupling comes out unstable. An unstable response may be the method's fault, or the calculated collinear order may be no minimum.", "The remaining notes are on the crystal's structure and ground state.", "Another structure of this formula, one from the Materials Project in space group Pm-3m, lies 15 meV per atom below the crystal.", "A non-collinear magnetic order, of which none was calculated, is likely to be lower.", "In its magnetic order, a distortion strains the crystal by up to 0.6% and shifts atoms by up to 0.06 Å, which is averaged out in the structure that is given."]}, "run_times": {"this_calculation": ["r²SCAN single point with force-theorem magnetic anisotropy, stopped by an error, 3 runs (8 atoms, 441 k-points, spin-polarised): 24 to 90 s each on 16 vCPUs, summing to 2.4 min."]}}